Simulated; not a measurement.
{"formula": "UB2", "space_group": "P6/mmm", "property": "relaxed structure and ground state", "method": {"name": "PBEsol", "program": "VASP 6.6.1", "in_general": "The crystal is relaxed with density functional theory in VASP, a plane-wave PAW code, using PBEsol, a GGA functional, with spin. DFT starts from a learned potential's guess (PET-MAD or PET-OMat) where that lies near the starting structure, and from the starting structure too where the guess goes far. A few collinear magnetic orders are tried wherever a moment survives, and the relaxation keeps the starting symmetry unless such an order lowers it. All this is at 0 K, for perfectly ordered crystals, without zero-point energy, spin–orbit coupling, a Hubbard U or long-range dispersion forces. VASP gives the energies, forces and stresses, and our own optimiser moves the atoms and the cell, with the stress corrected for the finite cutoff.", "caveats": ["Spin–orbit coupling, which is left out, splits the 5f bands of uranium, and DFT can miss strong correlation in them, so the real states at the Fermi level may be quite different."]}, "notes": ["Uranium has no stable isotope, so this crystal is radioactive."], "values": {"volume_Å3_per_atom": 10.72, "density_g_per_cm3": 13.4, "formation_energy_eV_per_atom": -0.601, "band_gap_eV": 0.0, "magnetic_order": "none"}, "structure": {"cell": {"a": 3.055, "c": 3.979}, "sites": [["U", "1a", 0, 0, 0], ["B", "2d", "1/3", "2/3", 0.5]], "relaxed_in": "PBEsol", "starting_structure": "a measured one from the Crystallography Open Database", "before_relaxation": {"space_group": "P6/mmm", "cell": {"a": 3.13, "c": 3.989}, "sites": [["U", "1a", 0, 0, 0], ["B", "2d", "1/3", "2/3", 0.5]]}}, "measured": ["Measured at an unlisted temperature: a = 3.130 Å and c = 3.989 Å (Toth et al., Monatshefte für Chemie - Chemical Monthly, 1961; COD 1510847). The relaxed volume is 5.0% smaller."], "notes_on_the_results": {"notes": ["Relaxed UB₂: space group P6/mmm, 3 atoms in the primitive cell, 10.72 Å³ per atom, 13.40 g/cm³", "Neighbours: U has 12 B at 2.66 Å and 6 U at 3.06 Å. B has 3 B at 1.76 Å and 6 U at 2.66 Å.", "Formation energy: −0.601 eV per atom, from α-U (space group Cmcm) and α-rhombohedral B (space group R-3m).", "Magnetism: no moments. No lower state came from starting with parallel spins.", "Band gap (PBEsol): none, so it is a metal. The density of states at the Fermi level, averaged over about 0.1 eV, is 0.78 per eV per atom. Spin–orbit coupling, which is left out, splits the 5f bands of uranium, and DFT can miss strong correlation in them, so the real states at the Fermi level may be quite different."]}, "run_times": {"this_calculation": ["VASP, PBEsol single point, 3 runs (3 atoms, light settings): from 6 s (968 k-points) to 15 s (968 k-points, spin-polarised) on 16 vCPUs, summing to 36 s.", "The learned potential PET-OMat, finite-difference Hessian to precondition DFT's relaxation, 2 runs (3 atoms): 7 to 9 s each on 4 vCPUs (AMD EPYC).", "VASP, PBEsol relaxation, 2 runs (3 atoms, 3 steps): 15 s (800 k-points) and 27 s (4,046 k-points) on 16 vCPUs (Intel Xeon).", "VASP, PBEsol single point with band energies (3 atoms, 1,690 k-points, bands at 255 k-points): 11 s on 16 vCPUs (Intel Xeon).", "Together these used 25 vCPU-minutes."]}}